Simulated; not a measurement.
{"formula": "Cd2Sn2SbP3", "space_group": "C2", "property": "point defect", "of": {"defect": "Sn vacancy"}, "method": {"name": "HSE06 supercell at one k-point, with the atoms held where r²SCAN+rVV10 left them after a search in PBEsol, and corrected for its size", "program": "VASP 6.6.1, with our DFT code for the band gap and the permittivities, and pydefect 0.10.1 for the correction"}, "notes": ["At a charge of −2 or above, the vacancy's holes can bond the anions around it in many ways. So further starting structures brought those anions together, or moved one towards the empty site. The most promising new structures, if any, were also relaxed in r²SCAN+rVV10, and count where it finds them clearly lower. A still lower one isn't ruled out."], "caution": "Some of these results are doubtful; see the notes after them.", "values": {"host_band_gap_eV": 0.8, "stable_charges": [0], "transition_levels": []}, "structure": {"cell": {"a": 13.273, "b": 6.029, "c": 6.097, "beta": 116.65}, "sites": [["Cd", "4c", 0.1358, 0, 0.8632], ["Sn", "4c", 0.1286, 0.5332, 0.3909], ["Sb", "2a", 0, 0.2603, 0], ["P", "2b", 0, 0.7672, 0.5], ["P", "4c", 0.2505, 0.2739, 0.7393]], "relaxed_in": "r²SCAN+rVV10", "starting_structure": "a calculated one from the Open Quantum Materials Database"}, "ground_state": {"method": "r²SCAN+rVV10", "program": "our DFT code", "energy_above_hull_meV_per_atom": 25, "magnetic_order": "none"}, "notes_on_the_results": {"notes": ["Charges from +4 to −4 were calculated, in a supercell of 48 atoms whose images lie 11.3 Å apart. There, at one mean-value k-point, away from Γ, VASP relaxed 59 defect structures with PBEsol, and then, with r²SCAN+rVV10, the best at each charge that the defect held. A relaxation stops, often at its first step in the second functional, once it is predicted to gain under 4 meV more in the first or 8 meV in the second, and that gain is counted. One that runs out of steps may have up to 50 meV left. The size correction (after Kumagai and Oba) uses a static permittivity of 13.3 to 14.7 by axis, from our DFT code's perturbation theory with r²SCAN. That functional gives this crystal a direct gap of only 0.48 eV, so the permittivity is a rough one, from a coarse k-mesh that avoids the points of high symmetry.", "VASP then ran HSE06 on three of the defect's structures and on the perfect cell, with the atoms held. Those are the states that were stable in r²SCAN or might become so, and the hybrid hasn't tested any other charge. The valence-band top is the perfect cell's highest level, moved by r²SCAN's step from its k-point to the true top, and the gap of 0.8 eV is HSE06's by our DFT code. These values leave out spin–orbit coupling, which narrows the ground state's gap by 0.05 eV.", "The defect is neutral at every Fermi level, with no level found in the gap. No positive state was found to be stable in the gap (though the crossing (+2/0) lies only 0.08 eV inside the valence band). No negative state was found to be stable in the gap.", "Counting from the valence-band top, the study from r²SCAN+rVV10's energies, in the same gap, has no level in the gap.", "At a charge of 0, one Sb atom nearby moves 2.4 Å, into the empty site, and then has 3 P at 2.58 Å.", "At a charge of 0 it has in effect become Sb on Sn's site beside a vacancy of Sb. No barrier to that change was calculated, so a plain vacancy may persist, with other levels. Only the nearest neighbours are listed, so longer bonds may be left out.", "The remaining notes are on the crystal's structure and ground state.", "In r²SCAN+rVV10, a gap as narrow as this crystal's is often half the real one, or less."], "on_the_method": {"known_error": "This sort of defect wasn't checked systematically, but donors' levels deeper than 0.1 eV were 0.3 eV from measured ones on average, and anion vacancies' 0.5 eV."}}, "run_times": {"this_property": ["Our DFT code, r²SCAN single point, 2 runs (8 atoms): 21 s (50 k-points) and 29 s (200 k-points) on 4 vCPUs.", "Our DFT code, r²SCAN single point with band energies, 2 runs (8 atoms, 120 k-points): 11 s (bands at 5 k-points) and 71 s (bands at 180 k-points) on 4 vCPUs.", "Our DFT code, HSE06 single point with band energies (8 atoms, 75 k-points, bands at 1 k-point): 83 s on 16 vCPUs (AMD EPYC).", "Our DFT code, r²SCAN single point with band energies (8 atoms, 5×5×5 k-mesh, bands at 4 k-points): 10 s on 4 vCPUs (AMD EPYC 9R45).", "Our DFT code, r²SCAN DFPT permittivity and Born charges with their ground state (8 atoms, 48 k-points): 8.2 min on 4 vCPUs (Intel Xeon Platinum 8488C).", "Our DFT code, r²SCAN DFPT Γ-point phonons with their ground state (8 atoms, 48 k-points): 40 min on 4 vCPUs (Intel Xeon 6975P-C).", "pydefect, finite-size charge corrections, 56 runs: 1 to 3 s each on 4 vCPUs (AMD EPYC), summing to 1.9 min.", "Its runs, timed or not, include those on the perfect crystal, and the semilocal search for the defect's structures."]}}